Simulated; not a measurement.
{"formula": "Sc2Pt2In", "space_group": "P4/mbm", "property": "optical response and colour of a metal", "method": {"name": "r²SCAN", "program": "dft", "known_error": "In our tests on 21 metals, its reflectance near 633 nm missed the measured one by 4 percentage points in the median, but by 19 to 28 in copper, TiN and AuAl₂, and in an earlier test by 38 in VN."}, "notes": ["The spectrum is that of independent particles, without local fields or spin–orbit coupling. The free electrons' damping isn't calculated, but taken as 0.1 eV. The transitions between bands are smeared by 0.1 eV, and their lifetimes, which would smooth peaks and dips, are left out.", "A reflectance is a flat surface's at normal incidence, and the colour is that of its mirror reflection in daylight. They and ε are means over polarisations. The film is free-standing and has that mean ε, and the sunlight is AM1.5G. The sphere is far smaller than the wavelength, and a value for a range is a mean over photon energy.", "The lowest plasmon is taken as the first energy at which ε₁ rises through zero with an ε₂ under 2, or under 5 if that zero is sharp. The strongest peak of energy loss can lie far higher. Over 8 eV ε₁ often grazes zero, so the plasmon can be many eV wide, and another zero could have counted. Its energy hasn't been tested against measurement."], "structure": {"cell": {"a": 7.553, "c": 3.336}, "sites": [["Sc", "4g", 0.165, 0.665, 0], ["Pt", "4h", 0.3673, 0.8673, 0.5], ["In", "2b", 0, 0, 0.5]], "relaxed_in": "r²SCAN", "starting_structure": "a calculated one from the Alexandria database"}, "values": {"unscreened_plasma_energy_of_free_electrons_eV": 4.13, "least_unscreened_plasma_energy_over_polarisations_eV": 3.71, "polarisation_of_plasmon_and_onset": "along c", "lowest_plasmon_eV": 12.46, "interband_onset_eV": null, "reflectance_percent": {"450 nm": 48, "550 nm": 56, "633 nm": 63, "650 nm": 64}, "permittivity_at_633_nm": {"ε1": -7.9, "ε2": 15}, "interband_ε2": {"0.5 eV": 88, "0.75 eV": 51, "1 eV": 43, "1.25 eV": 37, "1.5 eV": 26, "2 eV": 14, "3 eV": 12, "5 eV": 8.9}, "plasmonic_quality_−ε1/ε2_at_633_nm": 0.52, "colour_CIELAB": {"L*": 79, "a*": 4, "b*": 8, "C*": 9}, "sunlight_absorbed_by_an_opaque_piece_percent": 37, "daylight_through_a_10_nm_film_percent": 32, "width_of_hyperbolic_range_eV": 0.0, "absorption_of_a_small_sphere_in_water_um2_per_um3": {"400 to 700 nm": 19, "700 to 1350 nm": 4.6}, "mean_interband_ε2_from_800_to_2500_nm": 45}, "ground_state": {"method": "r²SCAN", "program": "dft", "energy_above_hull_meV_per_atom": 1, "magnetic_order": "none"}, "notes_on_the_results": {"notes": ["The free electrons' plasma energy is 4.13 eV (3.7 across c and 4.9 along c). The plasmon is given for light polarised along c, where the crystal conducts best. That polarisation's ε₁ first rises through zero at 3.29 eV, but with an ε₂ of 9.6 that is too damped to count as a plasmon. The lowest zero that is sharp, or has little loss, is the plasmon at 12.46 eV.", "For light polarised along c, the ε₂ of the transitions between bands is already over 1 at 0.3 eV, the lowest energy that is looked at, so no onset is given. A clear window, in which it stays under 1 just above the plasmon, is looked for only where the plasmon lies under 5 eV.", "At 633 nm, by axis, ε is −3.6 + 17i across c and −17 + 11i along c. Depending on the polarisation, it reflects 56% across c and 78% along c, a contrast of 22 points.", "The absorption of a small sphere of it in water has no strong, clear peak between 0.5 and 5 eV, but rises to 61 μm² per μm³ by 5 eV. The sphere's plasmon needs ε₁ near −3.5 and a small ε₂.", "From 2.39 eV to 3.03 eV, ε₁ is negative for one polarisation and positive for another, and that is the widest of several such stretches. But to count as hyperbolic it has to be larger in size than ε₂ in both, and no such range is 0.05 eV wide. Within that stretch it comes nearest at 2.52 eV, where ε is 1.4 + 15i across c and −3.6 + 9.0i along c."]}, "run_times": {"this_property": ["r²SCAN single point with independent-particle optics (10 atoms, 288 k-points, 144-point k-mesh for the optics, 170 bands, k·p interpolation between the k-points): 88 s on 4 vCPUs (AMD EPYC)."]}}